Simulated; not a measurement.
{"formula": "TiGa", "space_group": "P4/mmm", "property": "phonon-limited electrical resistivity", "method": {"name": "Harmonic phonons and their coupling to the electrons by linear response in r²SCAN, without spin–orbit coupling, and then the Boltzmann equation, whose result our own script scales to the converged plasma energy", "program": "dft", "known_error": "In our tests it gave 0.35 to 1.6 times the measured resistivities of 37 compounds, and typically 0.85 times."}, "notes": ["The mesh of phonons stands for a supercell 12 Å wide. The electrons' smearing of 0.4 eV, with which the phonons were calculated, can hide a weak charge-density wave. For the sums over the Fermi surface, the phonons and their coupling were interpolated onto a much denser mesh.", "The resistivity that is given without an axis is the inverse of the conductivity's mean over directions, the mean free path is a mean too, and the plasma energy a root mean square.", "Spin fluctuations are left out, and if they are strong here they would add to the resistivity.", "In our tests on 20 superconductors, λ in r²SCAN was typically 1.5 times the value inferred from experiment."], "caution": "Some of these results are doubtful; see the notes after them.", "structure": {"cell": {"a": 2.795, "c": 3.95}, "sites": [["Ti", "1a", 0, 0, 0], ["Ga", "1d", 0.5, 0.5, 0.5]], "relaxed_in": "r²SCAN", "starting_structure": "a calculated one from the Materials Project"}, "values": {"resistivity_300K_microohm_cm": 15, "resistivity_by_axis_300K_microohm_cm": {"a": 12, "c": 27}, "resistivity_rise_300K_percent_per_K": 0.38, "resistivity_77K_microohm_cm": 1.8, "resistivity_of_8nm_wire_along_best_of_three_axes_300K_microohm_cm": 18, "current_weighted_mean_free_path_300K_nm": 7.3, "drude_lifetime_300K_fs": 13, "electronic_thermal_conductivity_by_wiedemann_franz_300K_W_per_m_K": 49, "plasma_energy_eV": 5.1, "plasma_energy_by_axis_eV": {"a": 5.3, "c": 4.4}, "root_mean_square_fermi_speed_1e6_m_per_s": 0.5, "states_of_both_spins_at_fermi_level_per_eV_per_atom": 0.61, "electron_phonon_coupling_lambda": 0.34, "transport_electron_phonon_coupling": 0.36, "phonon_energy_below_which_half_of_the_transport_coupling_lies_meV": 22, "phonon_energy_below_which_half_of_the_resistivity_at_77K_lies_meV": 16}, "ground_state": {"method": "r²SCAN", "program": "dft", "energy_above_hull_meV_per_atom": 0, "magnetic_order": "none"}, "notes_on_the_results": {"notes": ["In μΩ cm, the resistivity is 1207 times the transport coupling, λ_tr, over the square of the plasma energy in eV, times 0.93 for how fully 300 K excites the phonons, and times 0.94 for the rest: the current favours the states that scatter least, and the bands change within kT of the Fermi level. The rise with temperature and the value at 77 K are by Ziman's formula, which at 77 K lay 10 to 80% above the full Boltzmann equation in our tests.", "The wire is a square one along a, the best of three directions at right angles, whose walls scatter every electron diffusely. Wires in other directions may differ: in our two tests on cubic metals, they gave up to 7% more in NiAl, and about twice as much in ReO₃.", "The mean free path isn't scaled to the converged plasma energy, and its convergence with the mesh for the Fermi surface wasn't checked. With an eighth of the points on the mesh for the Fermi surface, the resistivity comes out 2% lower, and changes by up to 3% along single directions, and the wire's differs by 3%. The full mesh's density of states is within 3% of the converged one. The phonons' own mesh wasn't refined. The phonons were calculated directly at none of the wavevectors that would double the primitive cell, so an instability there could be missed."]}, "run_times": {"this_property": ["r²SCAN single point (2 atoms, 256 k-points): 2 s on 4 vCPUs (AMD EPYC 9R45).", "r²SCAN relaxation, 2 runs (2 atoms, 4 steps): 6 s (2,916 k-points) and 13 s (6,760 k-points) on 4 vCPUs (AMD EPYC).", "r²SCAN DFPT electron–phonon coupling with its ground state, Boltzmann resistivity and Eliashberg equations (2 atoms, 2,025 k-points, 75-point q-mesh, 38,400-point fine k- and q-mesh): 24 min on 16 vCPUs (AMD EPYC).", "Together these used 6.4 vCPU-hours."]}}